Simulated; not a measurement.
{"formula": "GaPBr", "space_group": "R-3m", "property": "band gap", "method": {"name": "HSE06, without phonons or spin–orbit coupling, but for the values that name the coupling", "program": "dft", "known_error": "In our tests on 150 semiconductors to which it gave 1 to 4 eV, HSE06 missed the measured gap by 0.3 eV on average, and was up to about 1 eV too narrow in ionic ones."}, "notes": ["In our tests on 16 gaps under 4 eV, HSE06 with the coupling was 0.2 eV narrower than measured on average, and it can be 1 eV narrower in an ionic crystal.", "Coordinates of k are in the reciprocal axes of the conventional cell."], "structure": {"cell": {"a": 3.898, "c": 33.94}, "sites": [["Ga", "6c", 0, 0, 0.2225], ["P", "6c", 0, 0, 0.4676], ["Br", "6c", 0, 0, 0.2894]], "relaxed_in": "r²SCAN+rVV10", "starting_structure": "a calculated one from the Alexandria database"}, "values": {"band_gap_eV": 1.52, "gap_type": "direct", "valence_top_at": "zone-boundary point k = (0, 0, 1.5)", "conduction_bottom_at": "zone-boundary point k = (0, 0, 1.5)", "least_direct_gap_eV": 1.52, "band_gap_with_spin_orbit_eV": 1.43}, "ground_state": {"method": "r²SCAN+rVV10", "program": "dft", "energy_above_hull_meV_per_atom": 27, "band_gap_eV": 1.01, "magnetic_order": "none"}, "notes_on_the_results": {"notes": ["The conduction bands are as low at Γ, to within 0.01 eV.", "The gap with spin–orbit coupling is HSE06's, less the 0.09 eV that the coupling takes from the gap in r²SCAN on this structure.", "The remaining notes are on the crystal's structure and ground state.", "The crystal's relaxation began in space group C2/m with 6 atoms in the primitive cell, and ended within 0.03 Å of the higher symmetry of space group R-3m."]}, "run_times": {"this_property": ["HSE06 single point with band energies (6 atoms, 98 k-points, bands at 5 k-points): 13 s on 16 vCPUs (Intel Xeon).", "r²SCAN single point, 2 runs (6 atoms): 6 s (72 k-points) and 9 s (288 k-points) on 4 vCPUs (Intel Xeon).", "r²SCAN single point with band energies, 2 runs (6 atoms, 72 k-points): 8 s (bands at 22 k-points) and 14 s (bands at 137 k-points) on 4 vCPUs (Intel Xeon).", "r²SCAN+SOC single point with band energies (6 atoms, 72 k-points, with a search for the band edges over many further k-points): 4 s on 16 vCPUs (AMD EPYC).", "Together these used 7.0 vCPU-minutes.", "Of these, the runs added for a study of the band edges with spin–orbit coupling (methods run: r²SCAN, r²SCAN+SOC) used 3.5 vCPU-minutes.", "A calculation may also rest on runs that weren't added for it."]}}